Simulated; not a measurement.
{"formula": "V2O5", "space_group": "P2_1/m", "property": "point defect", "of": {"defect": "interstitial H"}, "method": {"name": "r²SCAN+rVV10 supercell at one k-point, searched from several starting structures in PBEsol, corrected for its size, and set against HSE06's band edges", "program": "VASP 6.6.1, with our DFT code for the band edges and the permittivity, and pydefect 0.10.1 for the correction", "known_error": "This sort of defect wasn't checked systematically, but donors' levels deeper than 0.1 eV were 0.4 eV from measured ones on average, and anion vacancies' 0.6 eV; formation energies were 0.5 eV off for Schottky and Frenkel pairs, nearly all in halides, and a like calculation of neutral oxygen vacancies was 0.8 eV off."}, "notes": ["Charges from +1 to −1 were calculated, in a supercell of 84 atoms whose images lie 10.0 Å apart. There, at one mean-value k-point, away from Γ, VASP relaxed eleven defect structures with PBEsol, and then, with r²SCAN+rVV10, the best at each charge that the defect held. A relaxation stops, often at its first step in the second functional, once it is predicted to gain under 4 meV more in the first or 8 meV in the second, and that gain is counted. One that runs out of steps may have up to 50 meV left. The size correction (after Kumagai and Oba) uses a static permittivity of 6 to 48 by axis.", "Only its likeliest places were calculated, so a lower one may have been missed. Only the nearest neighbours are listed, so longer bonds may be left out. In such a compound of V, HSE06's gap may be too wide as well as too narrow, and the levels' depths err with it. The edges' error also passes into the formation energies of charged states, and of those with a shallow or localised carrier.", "The remaining notes are on the crystal's structure and ground state.", "The measured crystal that matches it was made under high pressure, and may be only metastable at normal pressure.", "A real form can lie above another if it is made at high pressure or temperature. DFT can also misrank two forms, as r²SCAN puts rutile above anatase, and hcp Co above bcc.", "The gap in r²SCAN+rVV10 is typically 20 to 30% too narrow, by our tests."], "caution": "Some of these results are doubtful; see the notes after them.", "structure": {"cell": {"a": 6.261, "b": 3.537, "c": 7.043, "beta": 90.46}, "sites": [["V", "2e", 0.1953, 0.25, 0.4002], ["V", "2e", 0.742, 0.25, 0.2181], ["O", "2e", 0.0369, 0.25, 0.1983], ["O", "2e", 0.261, 0.25, 0.6958], ["O", "2e", 0.4397, 0.25, 0.3242], ["O", "2e", 0.6765, 0.25, 0.0038], ["O", "2e", 0.8542, 0.25, 0.5325]], "relaxed_in": "r²SCAN+rVV10", "starting_structure": "a measured one from the Crystallography Open Database"}, "values": {"host_band_gap_eV": 2.89, "stable_charges": [1, 0], "further_charges_may_be_stable": true, "transition_levels": [{"charges": "+1/0", "above_valence_band_eV": null, "below_conduction_band_eV": null}], "formation_energy_with_fermi_level_at_valence_band_top_eV": {"+1": -2.06, "0": null}, "formation_energy_with_fermi_level_in_mid_gap_eV": -0.61, "growth_for_these_energies": {"chemical_potentials_from_elements_at_0_K_eV": {"H": -1.08}, "in_equilibrium_with": ["solid V₃O₇ from the Materials Project", "solid H₂O from the Materials Project"]}, "unpaired_electrons": {"+1": 0, "0": 1}}, "ground_state": {"method": "r²SCAN+rVV10", "program": "our DFT code", "energy_above_hull_meV_per_atom": 16, "magnetic_order": "none"}, "notes_on_the_results": {"notes": ["Aligned by the mean electrostatic potential, HSE06's valence-band top lies 0.61 eV below r²SCAN+rVV10's, and its conduction-band bottom 0.52 eV above r²SCAN+rVV10's, whose gap is 1.76 eV with the supercell's settings. Unless it is said below, a deep level stays put while those edges move, so its depth changes by that edge's shift.", "It isn't known whether the defect can turn negative.", "At a charge of +1, it has 1 O at 1.06 Å. At a charge of 0 the defect has the localised electron. 34% of its orbital is on one V, with 36% in all on three more V nearby. The first V's 6 bonds to O, of 1.62 to 2.22 Å, change by between −0.06 and +0.06 Å.", "By these energies the crystal can't form from O₂ at 1000 K and 1 bar (−1.10 eV for O), so the growth that needs the least of that gas is taken, whether or not it is the best. From H₂ gas at 1000 K and 1 bar, whatever else that would form, H⁺ costs −2.43 eV with the Fermi level at the valence-band top.", "The following capture's numbers are only for information, and aren't settled, since the energy of one of its two charges isn't. At a charge of 0 the defect can capture a hole from the valence-band top, which frees 2.67 eV. The atoms then move, by 0.9 amu^½ Å in mass-weighted distance, and give 0.33 eV to phonons, so the emission peaks at 2.34 eV. Of that relaxation, 0.21 eV is the correction for the cell's size, mostly for the ions' polarisation beyond it. The motion and its forces are only those within the cell. By the forces that set off that motion, the phonons' mean energy is 127 meV, and so the Huang–Rhys factor is 2.6. That makes the band 0.48 eV wide at half its height in the cold, and 0.48 eV at 300 K. The two states' parabolas cross 4.2 eV up, which is the classical barrier to capture without light. Any error in HSE06's gap passes into these energies.", "At a charge of 0 the electron is loosely trapped. In our tests such ones came out up to 1.1 eV deeper than in HSE06, so that charge's energy and levels aren't settled.", "These numbers aren't settled, and are only for information. With the Fermi level at the valence-band top, the formation energy came out at 0.61 eV at a charge of 0. A localised carrier's energy is from an orbital of the distorted cell without it, and moves with its band edge from r²SCAN to HSE06. Counted from the valence-band top, the runs put the level (+1/0) at 2.67 eV.", "Steam and hydrogen's other gaseous compounds are counted only as solids at 0 K, so in a crystal that hydrogen reduces easily the true formation energy is higher. With the Fermi level less than 2.06 eV above the valence-band top its energy is below zero, so it would form until it had pushed the Fermi level back.", "The remaining notes are on the crystal's structure and ground state.", "The crystal lies 16 meV per atom above another structure of this formula, one from our own calculations in space group P4/n."]}, "run_times": {"this_property": ["Our DFT code, r²SCAN single point, 2 runs (14 atoms): 8 s (60 k-points) and 17 s (252 k-points) on 4 vCPUs.", "Our DFT code, r²SCAN single point with band energies (14 atoms, 60 k-points, bands at 137 k-points): 7 s on 16 vCPUs (AMD EPYC).", "Our DFT code, r²SCAN single point with band energies, 4 runs (14 atoms): from 6 s (60 k-points, bands at 10 k-points) to 11 s (108 k-points, bands at 4 k-points) on 4 vCPUs, summing to 37 s.", "Our DFT code, HSE06 single point with band energies (14 atoms, 72 k-points, bands at 6 k-points): 93 s on 16 vCPUs (AMD EPYC).", "Our DFT code, r²SCAN DFPT Γ-point phonons, permittivity and Born charges with their ground state (14 atoms, 96 k-points, further k-points of its own for the field's response): 23 s on 16 vCPUs (AMD EPYC).", "pydefect, finite-size charge corrections, 15 runs: 2 to 3 s each on 4 vCPUs (AMD EPYC), summing to 38 s.", "Its runs, timed or not, include those on the perfect crystal, and any on an element, but not those behind its hull of competing phases."]}}